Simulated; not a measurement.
{"formula": "Nb2CoB2", "space_group": "Cmmm", "property": "electric field gradients and quadrupole couplings", "method": {"name": "r²SCAN", "program": "dft", "known_error": "In our tests on 74 crystals, none a known magnet or with a U, 83 quadrupole couplings lay typically 10% from the measured ones, but small ones can be far off, and in four salts with nearly degenerate d orbitals Fe's Mössbauer splittings were mostly 1.6 to 3 times too large."}, "notes": ["The gradients are for atoms at rest. Vzz is the tensor's principal value of largest size. A coupling is the size of eQVzz/h, for the isotope's tabulated quadrupole moment Q (Stone, IAEA, INDC(NDS)-0833, 2021).", "The remaining notes are on the crystal's structure and ground state.", "r²SCAN puts the magnetic metals Cr, Fe and Co too low in energy beside many of their compounds, so one that has been made can seem unstable, most of all where that element is among its competing phases.", "r²SCAN can give a metal moments that are too large, or that the real one lacks, and can choose the wrong order."], "caution": "Some of these results are doubtful; see the notes after them.", "values": {"sites": {"Nb": {"Vzz_1e21_V_per_m2": -3.05, "asymmetry": 0.29, "isotope": "93Nb", "quadrupole_coupling_size_MHz": 23.6, "highest_NQR_line_MHz": 3.9}, "Co": {"Vzz_1e21_V_per_m2": 1.47, "asymmetry": 0.29, "isotope": "59Co", "quadrupole_coupling_size_MHz": 14.9, "highest_NQR_line_MHz": 3.17}, "B": {"Vzz_1e21_V_per_m2": -0.2, "asymmetry": 0.97, "isotope": "11B", "quadrupole_coupling_size_MHz": 0.196, "highest_NQR_line_MHz": 0.112}}}, "structure": {"cell": {"a": 3.066, "b": 11.369, "c": 3.273}, "sites": [["Nb", "4i", 0, 0.1356, 0], ["Co", "2c", 0.5, 0, 0.5], ["B", "4j", 0, 0.2912, 0.5]], "relaxed_in": "r²SCAN", "starting_structure": "a calculated one from the Open Quantum Materials Database"}, "ground_state": {"method": "r²SCAN", "program": "dft", "energy_above_hull_meV_per_atom": 18, "magnetic_order": "antiferromagnetic", "kind_of_order_is_decided_in_this_method": false}, "notes_on_the_results": {"notes": ["By Löwdin's projections, B's p orbital along the axis of Vzz holds 0.93 electrons, and the two across it 0.88 each on average. These counts move charge from anions to cations, so they compare only between sites with like neighbours, and to about 0.03 electron. In our tests an imbalance of under 0.2 electron followed the gradient poorly.", "At Nb and Co, a coarser mesh of k-points may change the gradient by up to a quarter, or by 0.04 × 10²¹ V/m² where it is small.", "The gradients are those of the magnetic state, whose order, uneven filling of the orbitals or slight distortion can give a site a gradient or an asymmetry that the structure's symmetry forbids. Where it makes a site's atoms differ, the largest is given. Vzz runs from −3.05 to −2.87 at Nb. An NQR line leaves out the hyperfine field of that order, which would split it.", "Where the asymmetry is near 1, Vzz's sign and axis say little.", "The remaining notes are on the crystal's structure and ground state.", "The magnetic order is undecided, since the lowest states are too close to rank with confidence.", "A non-collinear magnetic order, of which none was calculated, is likely to be lower."]}, "run_times": {"this_property": ["r²SCAN single point with electric field gradients, 2 runs (20 atoms, spin-polarised): 90 s (864 k-points) and 96 s (384 k-points) on 16 vCPUs.", "r²SCAN single point (20 atoms, 480 k-points, spin-polarised): 99 s on 16 vCPUs (Intel Xeon).", "Together these used 76 vCPU-minutes."]}}